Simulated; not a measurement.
{"formula": "PuOI", "space_group": "P4/nmm", "property": "electric field gradients and quadrupole couplings", "method": {"name": "r²SCAN+rVV10", "program": "dft", "known_error": "In our tests on 74 crystals, none a known magnet or with a U, 83 quadrupole couplings lay typically 10% from the measured ones, but small ones can be far off, and in four salts with nearly degenerate d orbitals Fe's Mössbauer splittings were mostly 1.6 to 3 times too large."}, "notes": ["The gradients are for atoms at rest. Vzz is the tensor's principal value of largest size. A coupling is the size of eQVzz/h, for the isotope's tabulated quadrupole moment Q (Stone, IAEA, INDC(NDS)-0833, 2021).", "Spin–orbit coupling is left out, which can move the gradients at and beside Pu and I. In our tests it moved some heavy elements' by next to nothing, and Bi's in Bi₂Se₃ by over half.", "The remaining notes are on the crystal's structure and ground state.", "A partly filled 5f shell has several states in r²SCAN, and a calculation can end in one that is up to 0.1 eV per atom above the lowest, with another gap and another ranking of the magnetic orders.", "r²SCAN puts the filled 5f levels of plutonium too high and the empty ones too low, so the real gap may be much wider than r²SCAN's, as it was by 1.5 to 2 eV in our tests of three dioxides.", "r²SCAN+rVV10 can choose the wrong magnetic order, or give one to a crystal that really has none."], "caution": "The crystal's structure or ground state is in some doubt; see the notes after the results.", "values": {"sites": {"Pu": {"Vzz_1e21_V_per_m2": null}, "O": {"Vzz_1e21_V_per_m2": 0.85, "asymmetry": 0.8, "isotope": "17O", "quadrupole_coupling_size_MHz": 0.525, "highest_NQR_line_MHz": 0.143}, "I": {"Vzz_1e21_V_per_m2": -4.23, "asymmetry": 0.44, "Vzz_axis": "at 65° to its shortest bond (to Pu)", "isotope": "127I", "quadrupole_coupling_size_MHz": 70.4, "highest_NQR_line_MHz": 20.4}}}, "structure": {"origin_choice": 2, "cell": {"a": 4.023, "c": 9.187}, "sites": [["Pu", "2c", 0.25, 0.25, 0.129], ["O", "2a", 0.75, 0.25, 0], ["I", "2c", 0.25, 0.25, 0.6699]], "relaxed_in": "r²SCAN+rVV10", "starting_structure": "a measured one from the Crystallography Open Database"}, "ground_state": {"method": "r²SCAN+rVV10", "program": "dft", "energy_above_hull_meV_per_atom": 0, "magnetic_order": "antiferromagnetic"}, "notes_on_the_results": {"notes": ["In 10²¹ V/m², Vzz comes out as −11.9 (asymmetry 0.43) at Pu. That isn't given as a value, since the f shell may be partly filled, and this calculation can't be relied on for which of its orbitals are filled.", "By Löwdin's projections, I's p orbital along the axis of Vzz holds 1.76 electrons, and the two across it 1.72 each on average. These counts move charge from anions to cations, so they compare only between sites with like neighbours, and to about 0.03 electron. In our tests an imbalance of under 0.2 electron followed the gradient poorly.", "The gradients are those of the magnetic state, whose order, uneven filling of the orbitals or slight distortion can give a site a gradient or an asymmetry that the structure's symmetry forbids. Where it makes a site's atoms differ, the largest is given. Vzz runs from +0.60 to +0.85 at O. An NQR line leaves out the hyperfine field of that order, which would split it.", "The remaining notes are on the crystal's structure and ground state.", "The ground state's moments on plutonium are the spins alone, without the orbital moments that spin–orbit coupling brings. The real moments on plutonium, and their order, may be quite different, or they may vanish.", "In its magnetic order, a distortion shifts atoms by up to 0.01 Å, which is averaged out in the structure that is given.", "The ground state's band edges weren't searched for again with spin–orbit coupling, so its gap with that may be too wide."]}, "run_times": {"this_property": ["r²SCAN+rVV10 single point with electric field gradients (24 atoms, 64 k-points, spin-polarised): 6.0 min on 16 vCPUs (AMD EPYC).", "r²SCAN+rVV10 single point (24 atoms, 64 k-points, spin-polarised): 6.2 min on 16 vCPUs (AMD EPYC).", "Together these used 3.2 vCPU-hours."]}}